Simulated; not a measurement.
{"formula": "LaCuSnS3", "space_group": "Pnma", "property": "Bader charges", "method": {"name": "r²SCAN, with Bader's analysis of the density", "program": "our DFT code", "known_error": "In our tests on over 100 crystals, our DFT code's and VASP's mean charges of an element differed by 0.01 e in the median, and by about 0.3 e at most, in perchlorates, where our DFT code's match a calculation with all the electrons."}, "notes": ["Sites are numbered by element in the order of the structure's list, and are given only where an element's atoms differ by 0.05 e or more.", "A Bader charge is not an oxidation state: in a salt it's usually smaller, and in an alloy it also counts how the atoms share the space.", "Our own script averages the atoms' charges, and gives any maximum of the density on a bond between two like atoms of a non-metal or metalloid to those atoms.", "The values leave out spin–orbit coupling.", "The remaining notes are on the crystal's structure and ground state.", "r²SCAN puts Cu's and Ag's filled d levels too high, so such a compound's gap is typically 0.6 to 1.1 eV too narrow, and can close."], "values": {"mean_charges_e": {"La": 1.89, "Cu": 0.48, "Sn": 1.09, "S": -1.16}, "charges_of_unlike_sites_e": {"S1": -1.17, "S2": -1.11, "S3": -1.19}, "mean_basin_volumes_Å3": {"La": 21.1, "Cu": 13.1, "Sn": 22.5, "S": 25.6}}, "structure": {"cell": {"a": 8.079, "b": 4.129, "c": 15.997}, "sites": [["La", "4c", 0.2385, 0.25, 0.0411], ["Cu", "4c", 0.1267, 0.25, 0.3703], ["Sn", "4c", 0.0984, 0.25, 0.7643], ["S", "4c", 0.0118, 0.25, 0.6004], ["S", "4c", 0.194, 0.25, 0.2253], ["S", "4c", 0.3764, 0.25, 0.4373]], "relaxed_in": "r²SCAN", "starting_structure": "a calculated one from the Open Quantum Materials Database"}, "ground_state": {"method": "r²SCAN", "program": "our DFT code", "energy_above_hull_meV_per_atom": 48, "magnetic_order": "none"}, "run_times": {"this_property": ["Our DFT code, r²SCAN single point with Bader charges (24 atoms, 80 k-points): 16 s on 16 vCPUs (AMD EPYC)."]}}